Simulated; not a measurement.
{"defect": "interstitial N", "place": "0.9 Å from the electrode's outer plane at interface 1", "stack": "amorphous ZrO₂ between TiN(001) electrodes with 5.2 more O per nm²", "series": ["Interstitial N, in a stack of amorphous ZrO₂ between TiN(001) electrodes with 5.2 more O per nm², by its depth", "Interstitials at interface 1, in a stack of amorphous ZrO₂ between TiN(001) electrodes with 5.2 more O per nm², by the element", "Interstitial N at the interface, for amorphous ZrO₂ between electrodes, by the electrode"], "model": "The clean cell has 298 atoms and an area of 116 Å², with sides of 10.8 and 10.8 Å. It repeats the electrode and the oxide with no vacuum, so it's a shorted capacitor with two interfaces, whose outer planes of metal are 19.7 Å apart. The electrode is 5 atomic planes of rock-salt TiN(001). It has r²SCAN's lattice. The oxide has 6 O atoms beyond its formula for each interface. So thin a glass lies partly in layers along the electrodes. The learned potential PET-MAD melted the oxide and cooled it over 19 ps to its bulk's density, with springs that kept the electrode whole and the layers from mixing. r²SCAN took the lowest of 3 such stacks, tried 28 local disturbances on it (none of the last round lowered it by over 0.06 eV), and relaxed its atoms and period. It is one model, and a real interface has many structures. A barrier comes from a straight line through the oxide's inner potentials, extended towards the metal, though in a glass they can bend. ", "method": "Plane-wave PAW DFT, with waves that fade out about a cutoff of 510 eV and end at 561, a shifted 2×2×1 k-mesh and 0.2 eV of Gaussian smearing, extrapolated to none. The meta-GGA r²SCAN relaxed all the atoms. The screened hybrid HSE06, the meta-GGA LAK and the GGA PBEsol are single points on its structures. Each functional's last run had a search for lower electronic states, and a free spin unless a note says otherwise. A hybrid gives the oxide the widest gap of these, and is the least suited to the metal. The learned potential PET-MAD tried it in 14 voids of this region, and relaxed 30 more starts around the best. r²SCAN relaxed 5 of the resulting forms. Before r²SCAN's lowest form was chosen, another learned potential relaxed 64 distortions of the best so far, and r²SCAN relaxed 3 of the new forms that it gave. The lattice is the clean stack's. Every formation energy includes r²SCAN's step to a 4×4×1 mesh, which is +0.01 eV. The oxide's band edges are its bulk's in the same functional, lined up by the potential at its inner atoms. A glass's lie in the tails of its bands. The cell is neutral, so any charge on the defect comes from the electrodes, whose Fermi level sets it. Every value is for this cell's 8.6 × 10¹³ defects per cm², with no correction to a lone defect. Inside the oxide that density favours smaller charges, lowers a positive defect's levels and raises a negative one's. No value has vibrations or temperature.", "known_errors": "Against 10 measured barriers for electrons, in stacks with stoichiometric interfaces, HSE06 was 1.34 eV off on average (42% of their size), mostly too low. That failed our check, as it did no better between like cases than predicting no change. Against 8 measured barriers for electrons, in stacks with oxidised interfaces, HSE06 was 0.80 eV off on average (25% of their size), mostly too low. That failed our check, as it did no better between like cases than predicting no change. A defect's shift of the barrier had the measured sign in 9 of 9 cases in HSE06, as a median over sites, though 7 of those medians were under 0.1 eV. No formation energy or size of a shift was checked. Where this model's barriers differ from a real gate's, a defect inside the oxide can take another charge there, and its energy differs by about its charge times that. In r²SCAN, doubling the cell's area (at one k-point) lowered the formation energies of charged defects inside the oxide by 0.07 to 0.21 eV in HfO₂ (four cases, averaging 3.5% of their mean size) and by 0.4 to 0.5 eV in SiO₂ (three, 23%). It moved two in amorphous Al₂O₃ by −0.1 and +0.7 eV, the second of which had rebuilt the small cell's glass, and two at an interface by up to 0.06 eV. A harder search, from other random starts, agreed within 0.02 eV in 22 of 23 sampled cases, and lowered one O vacancy in a glass by 1.4 eV (23%). Both used only PET-MAD. Further starts from another learned potential lowered 5 of 50 cases by over 0.1 eV, by a median of 0.4 eV (19%) and up to 4.8, and the method says whether this case had those. No search annealed, so a lower form can still be missed, above all in a glass.", "conventions": "A formation energy exchanges atoms with N₂ molecules. Edges and peaks count from the Fermi level, and the near atoms' places from the defect, with z rising through the oxide from interface 1 to 2. The barrier runs from the Fermi level to the oxide's conduction edge. The bands' shift fades towards a far electrode because the two are shorted. The barrier's shift follows that of the bands back to the nearer interface, and a positive one raises the electrode's effective work function.", "formation_energy_eV": {"HSE06": 1.84, "LAK": 2.19, "r²SCAN": 1.92, "PBEsol": 1.61}, "electron_barrier_of_the_clean_interface_eV": {"HSE06": 2.13, "LAK": 1.77, "r²SCAN": 1.78, "PBEsol": 1.55}, "shift_of_that_barrier_eV": {"HSE06": -0.07, "LAK": -0.05, "r²SCAN": -0.06, "PBEsol": -0.05}, "agreement_of_the_functionals": {"formation_energy": "the same sign in all, with a spread of 0.58 eV, or 31% of its mean size", "shift_of_the_barrier": "the same sign in all, with a spread of 0.02 eV"}, "relaxed_structure": {"r²SCAN": {"bonds_angstrom": {"N299": {"N107": 1.4, "Ti118": 2.0, "Ti117": 2.12, "Zr150": 2.24}}, "broken_bonds_angstrom": {"Zr150–O209": 2.85, "Zr150–O252": 3.21, "Zr162–O198": 3.22}, "largest_move_of_a_host_atom_angstrom": {"within 5 Å": 0.86, "beyond": 0.23}, "near_atoms_angstrom": {"N299": [0.0, 0.0, 0.0], "N107": [0.71, 0.44, -1.13], "Ti118": [-1.86, -0.18, -0.72], "Ti117": [0.85, -1.77, -0.8], "Zr150": [0.63, -0.44, 2.1], "Ti110": [0.2, 2.38, -0.45], "O252": [-2.35, -0.38, 0.93], "O209": [1.44, 2.0, 0.89], "O205": [1.04, -2.21, 1.02], "Ti109": [2.57, 0.85, -0.44], "N113": [-1.31, -2.2, -1.12], "O166": [2.64, -0.04, 1.14], "N108": [-2.13, 1.9, -1.11], "O198": [-0.95, 0.59, 2.85], "Ti87": [0.43, 0.34, -3.2], "O167": [-1.0, 3.0, 0.88], "N106": [2.9, -1.4, -1.12]}}}, "other_minima_without_the_electronic_search": {"r²SCAN": [{"eV_higher": 0.15, "bonded_to": "two Ti, one N and one Zr"}, {"eV_higher": 0.61, "bonded_to": "three Ti and one N"}, {"eV_higher": 0.8, "bonded_to": "two Ti, one N and one Zr"}]}, "electrons": {"HSE06": {"oxide_edges_nearest_the_defect_in_the_clean_stack_eV": {"valence": -2.93, "conduction": 2.13}, "bader_electrons_gained_by_the_electrode": -0.98, "bader_charges": {"N299": -1.04, "N107": -1.14, "Ti118": 2.15, "Ti117": 2.13, "Zr150": 2.69}, "their_changes_from_the_clean_stack": {"N107": 0.59, "Ti118": 0.02, "Ti117": 0.02, "Zr150": -0.03}, "spin_on_the_near_atoms_muB": 0.0, "shift_of_the_oxide's_bands_eV_by_distance_from_that_interface": {"4 Å": 0.02, "7 Å": -0.06, "10 Å": -0.04, "13 Å": -0.02, "15 Å": 0.0}}, "LAK": {"oxide_edges_nearest_the_defect_in_the_clean_stack_eV": {"valence": -2.32, "conduction": 1.77}, "bader_electrons_gained_by_the_electrode": -0.97, "bader_charges": {"N299": -1.04, "N107": -1.13, "Ti118": 2.14, "Ti117": 2.12, "Zr150": 2.67}, "their_changes_from_the_clean_stack": {"N107": 0.6, "Ti118": 0.02, "Ti117": 0.01, "Zr150": -0.03}, "spin_on_the_near_atoms_muB": 0.0, "shift_of_the_oxide's_bands_eV_by_distance_from_that_interface": {"4 Å": 0.03, "7 Å": -0.04, "10 Å": -0.03, "13 Å": -0.01, "15 Å": 0.0}}, "r²SCAN": {"oxide_edges_nearest_the_defect_in_the_clean_stack_eV": {"valence": -2.21, "conduction": 1.78}, "bader_electrons_gained_by_the_electrode": -0.94, "bader_charges": {"N299": -1.01, "N107": -1.09, "Ti118": 2.08, "Ti117": 2.06, "Zr150": 2.64}, "their_changes_from_the_clean_stack": {"N107": 0.58, "Ti118": 0.02, "Ti117": 0.01, "Zr150": -0.03}, "spin_on_the_near_atoms_muB": 0.0, "shift_of_the_oxide's_bands_eV_by_distance_from_that_interface": {"4 Å": 0.03, "7 Å": -0.05, "10 Å": -0.03, "13 Å": -0.01, "15 Å": 0.0}}, "PBEsol": {"oxide_edges_nearest_the_defect_in_the_clean_stack_eV": {"valence": -1.93, "conduction": 1.55}, "bader_electrons_gained_by_the_electrode": -0.89, "bader_charges": {"N299": -0.96, "N107": -1.04, "Ti118": 1.97, "Ti117": 1.95, "Zr150": 2.53}, "their_changes_from_the_clean_stack": {"N107": 0.55, "Ti118": 0.02, "Ti117": 0.01, "Zr150": -0.03}, "spin_on_the_near_atoms_muB": 0.0, "shift_of_the_oxide's_bands_eV_by_distance_from_that_interface": {"4 Å": 0.03, "7 Å": -0.03, "10 Å": -0.03, "13 Å": -0.01, "15 Å": 0.0}}}, "run_times": ["survey of an interstitial's places with the learned potential PET-MAD (299 atoms): 214 s on 16 vCPUs (AMD EPYC).", "search of the defect's forms with the learned potential PET-MAD (299 atoms): 449 s on 16 vCPUs (Intel Xeon).", "relaxation with r²SCAN, 9 runs (298 to 299 atoms): 122 to 1,323 s each on 16 vCPUs (AMD EPYC, AMD EPYC 9755, Intel Xeon, Intel Xeon 6975P-C, Intel Xeon Platinum 8488C).", "single point with r²SCAN, 4 runs (298 to 299 atoms): 236 to 1,939 s each on 32 vCPUs (AMD EPYC, AMD EPYC 9755).", "relaxations with a learned potential, and not DFT (299 atoms): 15 s on one shared H100.", "single point with HSE06 (298 atoms): 178 s on one H200.", "run in the DFT code that needed a larger machine (299 atoms): 7,273 s on 60 vCPUs (Intel Xeon).", "single point with HSE06 (299 atoms): 215 s on one H100.", "single point with LAK, 2 runs (298 to 299 atoms): 547 to 1,517 s each on 32 vCPUs (AMD EPYC, Intel Xeon).", "single point with PBEsol, 2 runs (298 to 299 atoms): 448 to 1,821 s each on 32 vCPUs (AMD EPYC, Intel Xeon)."]}